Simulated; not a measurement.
{"series": "A radical takes an atom from the surface (the etchant: CH₃; the atom's end groups: H; the atom's bonds to the solid: 3; the kind of bond: an end group's)", "what_changes": "the surface and its site", "about": "These values are gathered from the members' own records, and the series may have further members that aren't given here. A pair of members is compared in the methods that have both. The methods disagree on it if two put it in opposite orders, each by more than any stated margin, and it's otherwise too close to tell if one is within that margin. Signs are counted likewise. A percentage is null where the mean size is within the margin. Agreement between methods doesn't show that they're right.", "quantities": [{"quantity": "the barrier from the lowest earlier minimum on the surface to the saddle, in eV", "methods_and_checks": ["Plane-wave PAW DFT on slabs in VASP 6.6.1, with no zero-point terms. A learned potential proposed the structures, r²SCAN+rVV10 converged them, and any other method is a single point on those. For five abstractions of H from silanes and germane by H or Br atoms in the gas, whose measured activation energies are 0.03 to 0.22 eV, r²SCAN+rVV10 and HSE06-D3(BJ) gave no barrier, and CCSD(T) on r²SCAN+rVV10's paths was 67% too low, so all missed our mark. These checks, and any counts of repeated searches, are from calculations in our DFT code, another code. The quickest 26 of 28 steps that were searched afresh in both codes had the same sort of outcome, though in one a search found only a part of the path. Their r²SCAN+rVV10 barriers and other energies differed by a mean 0.018 eV (under 2%), and by at most 0.05 eV but for two reaction energies (0.13 and 0.28 eV), whose searches probably found different products. The other 2 weren't compared. RPBE has no dispersion term, so can put a state that dispersion binds, as it does a large adsorbed molecule, far too high. The methods' agreement is therefore also counted without it. A value “on a cluster” is a hybrid's on the slab, corrected to the named method on a cluster that is cut from it, and so isn't independent of that hybrid's."], "members": [{"member": "4H-SiC(000-1), with one H on each top C atom; site 1; (*Si)₃CH; bond to H", "note": "Its own record lists a doubt.", "r²SCAN+rVV10": 0.29, "CCSD(T) on a cluster": 0.47, "HSE06-D3(BJ)": 0.31, "rev-vdW-DF2": 0.16, "RPBE": 0.33, "ωB97M-V on a cluster": 0.47}, {"member": "4H-SiC(0001), with one H on each top Si atom; site 1; (*C)₃SiH; bond to H", "note": "Its own record lists a doubt.", "r²SCAN+rVV10": 0.15, "CCSD(T) on a cluster": 0.31, "HSE06-D3(BJ)": 0.14, "rev-vdW-DF2": 0.04, "RPBE": 0.17, "ωB97M-V on a cluster": 0.29}, {"member": "diamond(100)-(2×1), with one H on each dimer atom; site 1; (*C)₂(*CH)CH; bond to H", "note": "Its own record lists a doubt.", "r²SCAN+rVV10": 0.42, "CCSD(T) on a cluster": 0.65, "HSE06-D3(BJ)": 0.45, "rev-vdW-DF2": 0.3, "RPBE": 0.51, "ωB97M-V on a cluster": 0.62}, {"member": "diamond(111), with one H on each top C atom; site 1; (*C)₃CH; bond to H", "note": "Its own record lists a doubt.", "r²SCAN+rVV10": 0.35, "CCSD(T) on a cluster": 0.57, "HSE06-D3(BJ)": 0.38, "rev-vdW-DF2": 0.23, "RPBE": 0.46, "ωB97M-V on a cluster": 0.54}], "agreement": {"margin": 0.03, "all methods but CCSD(T) on a cluster and RPBE and ωB97M-V on a cluster": {"on_each_member's_sign": {"agree": 4, "disagree": 0}, "on_each_pair's_order": {"agree": 6, "disagree": 0}}, "all methods": {"on_each_member's_sign": {"agree": 4, "disagree": 0}, "on_each_pair's_order": {"agree": 6, "disagree": 0}}, "HSE06-D3(BJ) against r²SCAN+rVV10": {"on_each_member's_sign": {"agree": 4, "disagree": 0}, "on_each_pair's_order": {"agree": 6, "disagree": 0}, "mean_difference": 0.0175, "mean_absolute_difference_as_percent_of_the_mean_size": 7.4, "mean_absolute_difference_in_changes_between_members_as_percent_of_their_mean_size": 14.9}, "rev-vdW-DF2 against r²SCAN+rVV10": {"on_each_member's_sign": {"agree": 4, "disagree": 0}, "on_each_pair's_order": {"agree": 6, "disagree": 0}, "mean_difference": -0.12, "mean_absolute_difference_as_percent_of_the_mean_size": 39.7, "mean_absolute_difference_in_changes_between_members_as_percent_of_their_mean_size": 6.9}, "CCSD(T) on a cluster against r²SCAN+rVV10": {"on_each_member's_sign": {"agree": 4, "disagree": 0}, "on_each_pair's_order": {"agree": 6, "disagree": 0}, "mean_difference": 0.198, "mean_absolute_difference_as_percent_of_the_mean_size": 65.3, "mean_absolute_difference_in_changes_between_members_as_percent_of_their_mean_size": 28.7}, "RPBE against r²SCAN+rVV10": {"on_each_member's_sign": {"agree": 4, "disagree": 0}, "on_each_pair's_order": {"agree": 6, "disagree": 0}, "mean_difference": 0.065, "mean_absolute_difference_as_percent_of_the_mean_size": 21.5, "mean_absolute_difference_in_changes_between_members_as_percent_of_their_mean_size": 36.8}, "ωB97M-V on a cluster against r²SCAN+rVV10": {"on_each_member's_sign": {"agree": 4, "disagree": 0}, "on_each_pair's_order": {"agree": 6, "disagree": 0}, "mean_difference": 0.178, "mean_absolute_difference_as_percent_of_the_mean_size": 58.7, "mean_absolute_difference_in_changes_between_members_as_percent_of_their_mean_size": 21.8}}}, {"quantity": "the largest rise on the whole way from the reactants to the products, any desorption included, in eV", "methods_and_checks": ["Plane-wave PAW DFT on slabs in VASP 6.6.1, with no zero-point terms. A learned potential proposed the structures, r²SCAN+rVV10 converged them, and any other method is a single point on those. For five abstractions of H from silanes and germane by H or Br atoms in the gas, whose measured activation energies are 0.03 to 0.22 eV, r²SCAN+rVV10 and HSE06-D3(BJ) gave no barrier, and CCSD(T) on r²SCAN+rVV10's paths was 67% too low, so all missed our mark. These checks, and any counts of repeated searches, are from calculations in our DFT code, another code. The quickest 26 of 28 steps that were searched afresh in both codes had the same sort of outcome, though in one a search found only a part of the path. Their r²SCAN+rVV10 barriers and other energies differed by a mean 0.018 eV (under 2%), and by at most 0.05 eV but for two reaction energies (0.13 and 0.28 eV), whose searches probably found different products. The other 2 weren't compared. RPBE has no dispersion term, so can put a state that dispersion binds, as it does a large adsorbed molecule, far too high. The methods' agreement is therefore also counted without it. A value “on a cluster” is a hybrid's on the slab, corrected to the named method on a cluster that is cut from it, and so isn't independent of that hybrid's."], "members": [{"member": "4H-SiC(000-1), with one H on each top C atom; site 1; (*Si)₃CH; bond to H", "note": "Its own record lists a doubt.", "r²SCAN+rVV10": 0.29, "CCSD(T) on a cluster": 0.47, "HSE06-D3(BJ)": 0.31, "rev-vdW-DF2": 0.16, "RPBE": 0.38, "ωB97M-V on a cluster": 0.47}, {"member": "4H-SiC(0001), with one H on each top Si atom; site 1; (*C)₃SiH; bond to H", "note": "Its own record lists a doubt.", "r²SCAN+rVV10": 0.15, "CCSD(T) on a cluster": 0.31, "HSE06-D3(BJ)": 0.14, "rev-vdW-DF2": 0.11, "RPBE": 0.21, "ωB97M-V on a cluster": 0.29}, {"member": "diamond(100)-(2×1), with one H on each dimer atom; site 1; (*C)₂(*CH)CH; bond to H", "note": "Its own record lists a doubt.", "r²SCAN+rVV10": 0.42, "CCSD(T) on a cluster": 0.65, "HSE06-D3(BJ)": 0.45, "rev-vdW-DF2": 0.3, "RPBE": 0.51, "ωB97M-V on a cluster": 0.62}, {"member": "diamond(111), with one H on each top C atom; site 1; (*C)₃CH; bond to H", "note": "Its own record lists a doubt.", "r²SCAN+rVV10": 0.35, "CCSD(T) on a cluster": 0.57, "HSE06-D3(BJ)": 0.38, "rev-vdW-DF2": 0.23, "RPBE": 0.46, "ωB97M-V on a cluster": 0.54}], "agreement": {"margin": 0.03, "all methods but CCSD(T) on a cluster and RPBE and ωB97M-V on a cluster": {"on_each_member's_sign": {"agree": 4, "disagree": 0}, "on_each_pair's_order": {"agree": 6, "disagree": 0}}, "all methods": {"on_each_member's_sign": {"agree": 4, "disagree": 0}, "on_each_pair's_order": {"agree": 6, "disagree": 0}}, "HSE06-D3(BJ) against r²SCAN+rVV10": {"on_each_member's_sign": {"agree": 4, "disagree": 0}, "on_each_pair's_order": {"agree": 6, "disagree": 0}, "mean_difference": 0.0175, "mean_absolute_difference_as_percent_of_the_mean_size": 7.4, "mean_absolute_difference_in_changes_between_members_as_percent_of_their_mean_size": 14.9}, "rev-vdW-DF2 against r²SCAN+rVV10": {"on_each_member's_sign": {"agree": 4, "disagree": 0}, "on_each_pair's_order": {"agree": 6, "disagree": 0}, "mean_difference": -0.102, "mean_absolute_difference_as_percent_of_the_mean_size": 33.9, "mean_absolute_difference_in_changes_between_members_as_percent_of_their_mean_size": 31.0}, "CCSD(T) on a cluster against r²SCAN+rVV10": {"on_each_member's_sign": {"agree": 4, "disagree": 0}, "on_each_pair's_order": {"agree": 6, "disagree": 0}, "mean_difference": 0.198, "mean_absolute_difference_as_percent_of_the_mean_size": 65.3, "mean_absolute_difference_in_changes_between_members_as_percent_of_their_mean_size": 28.7}, "RPBE against r²SCAN+rVV10": {"on_each_member's_sign": {"agree": 4, "disagree": 0}, "on_each_pair's_order": {"agree": 6, "disagree": 0}, "mean_difference": 0.0875, "mean_absolute_difference_as_percent_of_the_mean_size": 28.9, "mean_absolute_difference_in_changes_between_members_as_percent_of_their_mean_size": 17.2}, "ωB97M-V on a cluster against r²SCAN+rVV10": {"on_each_member's_sign": {"agree": 4, "disagree": 0}, "on_each_pair's_order": {"agree": 6, "disagree": 0}, "mean_difference": 0.178, "mean_absolute_difference_as_percent_of_the_mean_size": 58.7, "mean_absolute_difference_in_changes_between_members_as_percent_of_their_mean_size": 21.8}}}, {"quantity": "the saddle's energy from the gas, in eV", "methods_and_checks": ["Plane-wave PAW DFT on slabs in VASP 6.6.1, with no zero-point terms. A learned potential proposed the structures, r²SCAN+rVV10 converged them, and any other method is a single point on those. For five abstractions of H from silanes and germane by H or Br atoms in the gas, whose measured activation energies are 0.03 to 0.22 eV, r²SCAN+rVV10 and HSE06-D3(BJ) gave no barrier, and CCSD(T) on r²SCAN+rVV10's paths was 67% too low, so all missed our mark. These checks, and any counts of repeated searches, are from calculations in our DFT code, another code. The quickest 26 of 28 steps that were searched afresh in both codes had the same sort of outcome, though in one a search found only a part of the path. Their r²SCAN+rVV10 barriers and other energies differed by a mean 0.018 eV (under 2%), and by at most 0.05 eV but for two reaction energies (0.13 and 0.28 eV), whose searches probably found different products. The other 2 weren't compared. RPBE has no dispersion term, so can put a state that dispersion binds, as it does a large adsorbed molecule, far too high. The methods' agreement is therefore also counted without it. A value “on a cluster” is a hybrid's on the slab, corrected to the named method on a cluster that is cut from it, and so isn't independent of that hybrid's."], "members": [{"member": "4H-SiC(000-1), with one H on each top C atom; site 1; (*Si)₃CH; bond to H", "note": "Its own record lists a doubt.", "r²SCAN+rVV10": 0.18, "CCSD(T) on a cluster": 0.35, "HSE06-D3(BJ)": 0.16, "rev-vdW-DF2": 0.03, "RPBE": 0.38, "ωB97M-V on a cluster": 0.34}, {"member": "4H-SiC(0001), with one H on each top Si atom; site 1; (*C)₃SiH; bond to H", "note": "Its own record lists a doubt.", "r²SCAN+rVV10": 0.07, "CCSD(T) on a cluster": 0.21, "HSE06-D3(BJ)": 0.01, "rev-vdW-DF2": -0.07, "RPBE": 0.21, "ωB97M-V on a cluster": 0.18}, {"member": "diamond(100)-(2×1), with one H on each dimer atom; site 1; (*C)₂(*CH)CH; bond to H", "note": "Its own record lists a doubt.", "r²SCAN+rVV10": 0.3, "CCSD(T) on a cluster": 0.53, "HSE06-D3(BJ)": 0.33, "rev-vdW-DF2": 0.18, "RPBE": 0.53, "ωB97M-V on a cluster": 0.5}, {"member": "diamond(111), with one H on each top C atom; site 1; (*C)₃CH; bond to H", "note": "Its own record lists a doubt.", "r²SCAN+rVV10": 0.23, "CCSD(T) on a cluster": 0.47, "HSE06-D3(BJ)": 0.26, "rev-vdW-DF2": 0.1, "RPBE": 0.48, "ωB97M-V on a cluster": 0.43}], "agreement": {"margin": 0.03, "all methods but CCSD(T) on a cluster and RPBE and ωB97M-V on a cluster": {"on_each_member's_sign": {"agree": 2, "disagree": 1, "too_close_to_tell": 1}, "on_each_pair's_order": {"agree": 6, "disagree": 0}}, "all methods": {"on_each_member's_sign": {"agree": 2, "disagree": 1, "too_close_to_tell": 1}, "on_each_pair's_order": {"agree": 6, "disagree": 0}}, "HSE06-D3(BJ) against r²SCAN+rVV10": {"on_each_member's_sign": {"agree": 3, "disagree": 0, "too_close_to_tell": 1}, "on_each_pair's_order": {"agree": 6, "disagree": 0}, "mean_difference": -0.005, "mean_absolute_difference_as_percent_of_the_mean_size": 17.9, "mean_absolute_difference_in_changes_between_members_as_percent_of_their_mean_size": 43.2}, "rev-vdW-DF2 against r²SCAN+rVV10": {"on_each_member's_sign": {"agree": 2, "disagree": 1, "too_close_to_tell": 1}, "on_each_pair's_order": {"agree": 6, "disagree": 0}, "mean_difference": -0.135, "mean_absolute_difference_as_percent_of_the_mean_size": 69.2, "mean_absolute_difference_in_changes_between_members_as_percent_of_their_mean_size": 13.5}, "CCSD(T) on a cluster against r²SCAN+rVV10": {"on_each_member's_sign": {"agree": 4, "disagree": 0}, "on_each_pair's_order": {"agree": 6, "disagree": 0}, "mean_difference": 0.195, "mean_absolute_difference_as_percent_of_the_mean_size": 100.0, "mean_absolute_difference_in_changes_between_members_as_percent_of_their_mean_size": 48.6}, "RPBE against r²SCAN+rVV10": {"on_each_member's_sign": {"agree": 4, "disagree": 0}, "on_each_pair's_order": {"agree": 6, "disagree": 0}, "mean_difference": 0.205, "mean_absolute_difference_as_percent_of_the_mean_size": 105.1, "mean_absolute_difference_in_changes_between_members_as_percent_of_their_mean_size": 48.6}, "ωB97M-V on a cluster against r²SCAN+rVV10": {"on_each_member's_sign": {"agree": 4, "disagree": 0}, "on_each_pair's_order": {"agree": 6, "disagree": 0}, "mean_difference": 0.168, "mean_absolute_difference_as_percent_of_the_mean_size": 85.9, "mean_absolute_difference_in_changes_between_members_as_percent_of_their_mean_size": 41.9}}}, {"quantity": "the adsorption energy, in eV", "methods_and_checks": ["Plane-wave PAW DFT on slabs in VASP 6.6.1, with no zero-point terms. A learned potential proposed the structures, r²SCAN+rVV10 converged them, and any other method is a single point on those. For five abstractions of H from silanes and germane by H or Br atoms in the gas, whose measured activation energies are 0.03 to 0.22 eV, r²SCAN+rVV10 and HSE06-D3(BJ) gave no barrier, and CCSD(T) on r²SCAN+rVV10's paths was 67% too low, so all missed our mark. These checks, and any counts of repeated searches, are from calculations in our DFT code, another code. The quickest 26 of 28 steps that were searched afresh in both codes had the same sort of outcome, though in one a search found only a part of the path. Their r²SCAN+rVV10 barriers and other energies differed by a mean 0.018 eV (under 2%), and by at most 0.05 eV but for two reaction energies (0.13 and 0.28 eV), whose searches probably found different products. The other 2 weren't compared. RPBE has no dispersion term, so can put a state that dispersion binds, as it does a large adsorbed molecule, far too high. The methods' agreement is therefore also counted without it. A value “on a cluster” is a hybrid's on the slab, corrected to the named method on a cluster that is cut from it, and so isn't independent of that hybrid's."], "members": [{"member": "4H-SiC(000-1), with one H on each top C atom; site 1; (*Si)₃CH; bond to H", "note": "Its own record lists a doubt.", "r²SCAN+rVV10": -0.11, "CCSD(T) on a cluster": -0.12, "HSE06-D3(BJ)": -0.15, "rev-vdW-DF2": -0.13, "RPBE": 0.04, "ωB97M-V on a cluster": -0.13}, {"member": "4H-SiC(0001), with one H on each top Si atom; site 1; (*C)₃SiH; bond to H", "note": "Its own record lists a doubt.", "r²SCAN+rVV10": -0.09, "CCSD(T) on a cluster": -0.1, "HSE06-D3(BJ)": -0.12, "rev-vdW-DF2": -0.11, "RPBE": 0.03, "ωB97M-V on a cluster": -0.11}, {"member": "diamond(100)-(2×1), with one H on each dimer atom; site 1; (*C)₂(*CH)CH; bond to H", "note": "Its own record lists a doubt.", "r²SCAN+rVV10": -0.12, "CCSD(T) on a cluster": -0.11, "HSE06-D3(BJ)": -0.13, "rev-vdW-DF2": -0.12, "RPBE": 0.02, "ωB97M-V on a cluster": -0.11}, {"member": "diamond(111), with one H on each top C atom; site 1; (*C)₃CH; bond to H", "note": "Its own record lists a doubt.", "r²SCAN+rVV10": -0.12, "CCSD(T) on a cluster": -0.11, "HSE06-D3(BJ)": -0.12, "rev-vdW-DF2": -0.13, "RPBE": 0.02, "ωB97M-V on a cluster": -0.11}], "agreement": {"margin": 0.03, "all methods but CCSD(T) on a cluster and RPBE and ωB97M-V on a cluster": {"on_each_member's_sign": {"agree": 4, "disagree": 0}, "on_each_pair's_order": {"agree": 0, "disagree": 0, "too_close_to_tell": 6}}, "all methods": {"on_each_member's_sign": {"agree": 0, "disagree": 1, "too_close_to_tell": 3}, "on_each_pair's_order": {"agree": 0, "disagree": 0, "too_close_to_tell": 6}}, "HSE06-D3(BJ) against r²SCAN+rVV10": {"on_each_member's_sign": {"agree": 4, "disagree": 0}, "on_each_pair's_order": {"agree": 0, "disagree": 0, "too_close_to_tell": 6}, "mean_difference": -0.02, "mean_absolute_difference_as_percent_of_the_mean_size": 18.2, "mean_absolute_difference_in_changes_between_members_as_percent_of_their_mean_size": null}, "rev-vdW-DF2 against r²SCAN+rVV10": {"on_each_member's_sign": {"agree": 4, "disagree": 0}, "on_each_pair's_order": {"agree": 0, "disagree": 0, "too_close_to_tell": 6}, "mean_difference": -0.0125, "mean_absolute_difference_as_percent_of_the_mean_size": 11.4, "mean_absolute_difference_in_changes_between_members_as_percent_of_their_mean_size": null}, "CCSD(T) on a cluster against r²SCAN+rVV10": {"on_each_member's_sign": {"agree": 4, "disagree": 0}, "on_each_pair's_order": {"agree": 0, "disagree": 0, "too_close_to_tell": 6}, "mean_difference": 0.0, "mean_absolute_difference_as_percent_of_the_mean_size": 9.1, "mean_absolute_difference_in_changes_between_members_as_percent_of_their_mean_size": null}, "RPBE against r²SCAN+rVV10": {"on_each_member's_sign": {"agree": 0, "disagree": 1, "too_close_to_tell": 3}, "on_each_pair's_order": {"agree": 0, "disagree": 0, "too_close_to_tell": 6}, "mean_difference": 0.137, "mean_absolute_difference_as_percent_of_the_mean_size": 125.0, "mean_absolute_difference_in_changes_between_members_as_percent_of_their_mean_size": null}, "ωB97M-V on a cluster against r²SCAN+rVV10": {"on_each_member's_sign": {"agree": 4, "disagree": 0}, "on_each_pair's_order": {"agree": 0, "disagree": 0, "too_close_to_tell": 6}, "mean_difference": -0.005, "mean_absolute_difference_as_percent_of_the_mean_size": 13.6, "mean_absolute_difference_in_changes_between_members_as_percent_of_their_mean_size": null}}}, {"quantity": "the reaction energy, in eV", "methods_and_checks": ["Plane-wave PAW DFT on slabs in VASP 6.6.1, with no zero-point terms. A learned potential proposed the structures, r²SCAN+rVV10 converged them, and any other method is a single point on those. For five abstractions of H from silanes and germane by H or Br atoms in the gas, whose measured activation energies are 0.03 to 0.22 eV, r²SCAN+rVV10 and HSE06-D3(BJ) gave no barrier, and CCSD(T) on r²SCAN+rVV10's paths was 67% too low, so all missed our mark. These checks, and any counts of repeated searches, are from calculations in our DFT code, another code. The quickest 26 of 28 steps that were searched afresh in both codes had the same sort of outcome, though in one a search found only a part of the path. Their r²SCAN+rVV10 barriers and other energies differed by a mean 0.018 eV (under 2%), and by at most 0.05 eV but for two reaction energies (0.13 and 0.28 eV), whose searches probably found different products. The other 2 weren't compared. RPBE has no dispersion term, so can put a state that dispersion binds, as it does a large adsorbed molecule, far too high. The methods' agreement is therefore also counted without it. A value “on a cluster” is a hybrid's on the slab, corrected to the named method on a cluster that is cut from it, and so isn't independent of that hybrid's."], "members": [{"member": "4H-SiC(000-1), with one H on each top C atom; site 1; (*Si)₃CH; bond to H", "note": "Its own record lists a doubt.", "r²SCAN+rVV10": -0.29, "CCSD(T) on a cluster": -0.23, "HSE06-D3(BJ)": -0.3, "rev-vdW-DF2": -0.37, "RPBE": -0.41, "ωB97M-V on a cluster": -0.26}, {"member": "4H-SiC(0001), with one H on each top Si atom; site 1; (*C)₃SiH; bond to H", "note": "Its own record lists a doubt.", "r²SCAN+rVV10": -0.72, "CCSD(T) on a cluster": -0.63, "HSE06-D3(BJ)": -0.77, "rev-vdW-DF2": -0.86, "RPBE": -0.92, "ωB97M-V on a cluster": -0.63}, {"member": "diamond(100)-(2×1), with one H on each dimer atom; site 1; (*C)₂(*CH)CH; bond to H", "note": "Its own record lists a doubt.", "r²SCAN+rVV10": -0.1, "CCSD(T) on a cluster": 0.0, "HSE06-D3(BJ)": -0.1, "rev-vdW-DF2": -0.14, "RPBE": -0.22, "ωB97M-V on a cluster": -0.04}, {"member": "diamond(111), with one H on each top C atom; site 1; (*C)₃CH; bond to H", "note": "Its own record lists a doubt.", "r²SCAN+rVV10": -0.28, "CCSD(T) on a cluster": -0.16, "HSE06-D3(BJ)": -0.29, "rev-vdW-DF2": -0.33, "RPBE": -0.44, "ωB97M-V on a cluster": -0.23}], "agreement": {"margin": 0.03, "all methods but CCSD(T) on a cluster and RPBE and ωB97M-V on a cluster": {"on_each_member's_sign": {"agree": 4, "disagree": 0}, "on_each_pair's_order": {"agree": 5, "disagree": 0, "too_close_to_tell": 1}}, "all methods": {"on_each_member's_sign": {"agree": 3, "disagree": 0, "too_close_to_tell": 1}, "on_each_pair's_order": {"agree": 5, "disagree": 0, "too_close_to_tell": 1}}, "HSE06-D3(BJ) against r²SCAN+rVV10": {"on_each_member's_sign": {"agree": 4, "disagree": 0}, "on_each_pair's_order": {"agree": 5, "disagree": 0, "too_close_to_tell": 1}, "mean_difference": -0.0175, "mean_absolute_difference_as_percent_of_the_mean_size": 5.0, "mean_absolute_difference_in_changes_between_members_as_percent_of_their_mean_size": 8.0}, "rev-vdW-DF2 against r²SCAN+rVV10": {"on_each_member's_sign": {"agree": 4, "disagree": 0}, "on_each_pair's_order": {"agree": 5, "disagree": 0, "too_close_to_tell": 1}, "mean_difference": -0.0775, "mean_absolute_difference_as_percent_of_the_mean_size": 22.3, "mean_absolute_difference_in_changes_between_members_as_percent_of_their_mean_size": 17.6}, "CCSD(T) on a cluster against r²SCAN+rVV10": {"on_each_member's_sign": {"agree": 3, "disagree": 0, "too_close_to_tell": 1}, "on_each_pair's_order": {"agree": 5, "disagree": 0, "too_close_to_tell": 1}, "mean_difference": 0.0925, "mean_absolute_difference_as_percent_of_the_mean_size": 26.6, "mean_absolute_difference_in_changes_between_members_as_percent_of_their_mean_size": 10.2}, "RPBE against r²SCAN+rVV10": {"on_each_member's_sign": {"agree": 4, "disagree": 0}, "on_each_pair's_order": {"agree": 5, "disagree": 0, "too_close_to_tell": 1}, "mean_difference": -0.15, "mean_absolute_difference_as_percent_of_the_mean_size": 43.2, "mean_absolute_difference_in_changes_between_members_as_percent_of_their_mean_size": 15.0}, "ωB97M-V on a cluster against r²SCAN+rVV10": {"on_each_member's_sign": {"agree": 4, "disagree": 0}, "on_each_pair's_order": {"agree": 5, "disagree": 0, "too_close_to_tell": 1}, "mean_difference": 0.0575, "mean_absolute_difference_as_percent_of_the_mean_size": 16.5, "mean_absolute_difference_in_changes_between_members_as_percent_of_their_mean_size": 10.2}}}]}